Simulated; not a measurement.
{"formula": "Y4PtGa12", "space_group": "Im-3m", "property": "shifts of the vibrations at Γ with pressure", "method": {"name": "harmonic modes at Γ, from force constants by perturbation theory in r²SCAN, in cells with 2% less and more volume, with the shape and atoms relaxed", "program": "The DFT code, with our own scripts for the modes and their slopes", "known_error": "In our only test on a metal, Sb, the slope was nearly twice the measured one, while in 14 insulators without moments, half of 62 measured slopes, all under 10 cm⁻¹ per GPa, were met within 0.4."}, "notes": ["A Grüneisen parameter is −d ln ν/d ln V, and a slope is that times the frequency over the bulk modulus, both at zero pressure and 0 K.", "In our tests, two codes' Grüneisen parameters differed by up to 0.15 for lines above 170 cm⁻¹, and mostly by up to 0.4 for those from 90 to 150, and none under 90 was compared. For a line near 90 cm⁻¹ that pressure softens fast, they were −5.9 and −4.4.", "In our tests on 20 non-magnetic metals in r²SCAN, 1.5 times the k-points along each axis changed the highest line's Grüneisen parameter by 3% or less in 18, and by 10 and 14% in the other two.", "The k-points can move a metal's low modes far: in our tests a denser mesh raised one by half in one metal, and made a large imaginary one real in another.", "The values leave out spin–orbit coupling."], "caution": "Some of these results are doubtful; see the notes after them.", "structure": {"cell": {"a": 8.573}, "sites": [["Y", "8c", 0.25, 0.25, 0.25], ["Pt", "2a", 0, 0, 0], ["Ga", "12d", 0.25, 0, 0.5], ["Ga", "12e", 0.2982, 0, 0]], "relaxed_in": "r²SCAN", "starting_structure": "a calculated one from the Materials Project"}, "values": {"highest_mode_slope_cm-1_per_GPa": 4.2, "highest_mode_gruneisen_parameter": 1.72, "least_gruneisen_parameter_of_modes_from_50_cm-1": 1.4, "modes": [{"frequency_cm-1": 59, "symmetry": "T1u", "allowed_in": "infrared", "gruneisen_parameter": 1.9, "slope_cm-1_per_GPa": 1.2, "kinetic_energy_and_motion": "Pt 39%, Ga 36%, Y 25%"}, {"frequency_cm-1": 105, "symmetry": "A2g", "allowed_in": "neither Raman nor infrared", "gruneisen_parameter": 2.6, "slope_cm-1_per_GPa": 3.1, "kinetic_energy_and_motion": "Ga 100%"}, {"frequency_cm-1": 107, "symmetry": "T1u", "allowed_in": "infrared", "gruneisen_parameter": 1.8, "slope_cm-1_per_GPa": 2.2, "kinetic_energy_and_motion": "Ga 40%, Y 30%, Pt 29%"}, {"frequency_cm-1": 107, "symmetry": "Eg", "allowed_in": "Raman", "gruneisen_parameter": 1.9, "slope_cm-1_per_GPa": 2.3, "kinetic_energy_and_motion": "Ga 100%"}, {"frequency_cm-1": 108, "symmetry": "T2u", "allowed_in": "neither Raman nor infrared", "gruneisen_parameter": 1.7, "slope_cm-1_per_GPa": 2.0, "kinetic_energy_and_motion": "Ga 53%, Y 47%"}, {"frequency_cm-1": 123, "symmetry": "T1g", "allowed_in": "neither Raman nor infrared", "gruneisen_parameter": 1.4, "slope_cm-1_per_GPa": 1.9, "kinetic_energy_and_motion": "Ga 100%"}, {"frequency_cm-1": 123, "symmetry": "T1u", "allowed_in": "infrared", "gruneisen_parameter": 2.5, "slope_cm-1_per_GPa": 3.4, "kinetic_energy_and_motion": "Ga 66%, Y 32%"}, {"frequency_cm-1": 128, "symmetry": "T2g", "allowed_in": "Raman", "gruneisen_parameter": 1.4, "slope_cm-1_per_GPa": 2.0, "kinetic_energy_and_motion": "Ga 100%"}, {"frequency_cm-1": 130, "symmetry": "A2u", "allowed_in": "neither Raman nor infrared", "gruneisen_parameter": 2.0, "slope_cm-1_per_GPa": 3.0, "kinetic_energy_and_motion": "Y 100%"}, {"frequency_cm-1": 135, "symmetry": "T2u", "allowed_in": "neither Raman nor infrared", "gruneisen_parameter": 1.6, "slope_cm-1_per_GPa": 2.5, "kinetic_energy_and_motion": "Ga 100%"}, {"frequency_cm-1": 154, "symmetry": "T1g", "allowed_in": "neither Raman nor infrared", "gruneisen_parameter": 1.7, "slope_cm-1_per_GPa": 3.0, "kinetic_energy_and_motion": "Ga 100%"}, {"frequency_cm-1": 164, "symmetry": "T2g", "allowed_in": "Raman", "gruneisen_parameter": 2.0, "slope_cm-1_per_GPa": 3.6, "kinetic_energy_and_motion": "Ga 100%"}, {"frequency_cm-1": 164, "symmetry": "Eu", "allowed_in": "neither Raman nor infrared", "gruneisen_parameter": 1.9, "slope_cm-1_per_GPa": 3.6, "kinetic_energy_and_motion": "Y 100%"}, {"frequency_cm-1": 188, "symmetry": "T1u", "allowed_in": "infrared", "gruneisen_parameter": 1.78, "slope_cm-1_per_GPa": 3.8, "kinetic_energy_and_motion": "Ga 81%"}, {"frequency_cm-1": 189, "symmetry": "T1u", "allowed_in": "infrared", "gruneisen_parameter": 1.83, "slope_cm-1_per_GPa": 3.9, "kinetic_energy_and_motion": "Ga 59%, Y 36%"}, {"frequency_cm-1": 192, "symmetry": "Eg", "allowed_in": "Raman", "gruneisen_parameter": 2.08, "slope_cm-1_per_GPa": 4.5, "kinetic_energy_and_motion": "Ga 100%"}, {"frequency_cm-1": 198, "symmetry": "T2u", "allowed_in": "neither Raman nor infrared", "gruneisen_parameter": 1.76, "slope_cm-1_per_GPa": 3.9, "kinetic_energy_and_motion": "Y 53%, Ga 47%"}, {"frequency_cm-1": 200, "symmetry": "A1g", "allowed_in": "Raman", "gruneisen_parameter": 1.56, "slope_cm-1_per_GPa": 3.5, "kinetic_energy_and_motion": "Ga 100%"}, {"frequency_cm-1": 214, "symmetry": "T1u", "allowed_in": "infrared", "gruneisen_parameter": 1.72, "slope_cm-1_per_GPa": 4.2, "kinetic_energy_and_motion": "Ga 57%, Y 42%"}], "bulk_modulus_GPa": 89}, "ground_state": {"method": "r²SCAN", "program": "dft", "energy_above_hull_meV_per_atom": 0, "magnetic_order": "none"}, "notes_on_the_results": {"notes": ["If it's really a metal, free electrons largely hide the infrared lines.", "A separate calculation of its harmonic spectrum, by frozen waves, found no imaginary mode at its own wavevectors."]}, "run_times": {"this_property": ["r²SCAN relaxation in a fixed cell, 3 runs (17 atoms, 7×7×7 k-mesh): from 8 s (2 steps) to 13 s (3 steps) on 16 vCPUs (Intel Xeon), summing to 33 s.", "r²SCAN DFPT Γ-point phonons with their ground state, 3 runs (17 atoms, 7×7×7 k-mesh): 18 to 43 min each on 16 vCPUs, summing to 94 min.", "Together these used 25 vCPU-hours."]}}